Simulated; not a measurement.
{"formula": "Y2HfAlN", "space_group": "P4/mmm", "property": "electric field gradients and quadrupole couplings", "method": {"name": "r²SCAN", "program": "dft", "known_error": "In our tests on 74 crystals, 83 quadrupole couplings of various elements lay typically 10% from the measured ones, and within 25% four times in five, though small ones can be far off."}, "notes": ["The gradients are for atoms at rest. Vzz is the tensor's principal value of largest size. A coupling is the size of eQVzz/h, for the isotope's tabulated quadrupole moment Q (Stone, IAEA, INDC(NDS)-0833, 2021).", "Spin–orbit coupling is left out, which can move the gradients at and beside Hf. In our tests it moved some heavy elements' by next to nothing, and Bi's in Bi₂Se₃ by over half."], "caution": "Some of these results are doubtful; see the notes after them.", "values": {"sites": {"Y": {"Vzz_1e21_V_per_m2": -12.1, "asymmetry": 0.3}, "Hf": {"Vzz_1e21_V_per_m2": -61.3, "asymmetry": 0.0, "isotope": "177Hf", "quadrupole_coupling_size_MHz": 4996, "highest_NQR_line_MHz": 1071}, "Al": {"Vzz_1e21_V_per_m2": -1.18, "asymmetry": 0.0, "Vzz_axis": "along c", "isotope": "27Al", "quadrupole_coupling_size_MHz": 4.19, "highest_NQR_line_MHz": 1.26}, "N": {"Vzz_1e21_V_per_m2": -1.71, "asymmetry": 0.0, "isotope": "14N", "quadrupole_coupling_size_MHz": 0.845, "highest_NQR_line_MHz": 0.633}}}, "structure": {"cell": {"a": 4.787, "c": 4.373}, "sites": [["Y", "2e", 0, 0.5, 0.5], ["Hf", "1a", 0, 0, 0], ["Al", "1c", 0.5, 0.5, 0], ["N", "1b", 0, 0, 0.5]], "relaxed_in": "r²SCAN", "starting_structure": "a calculated one from the Alexandria database"}, "ground_state": {"method": "r²SCAN", "program": "dft", "energy_above_hull_meV_per_atom": 115, "magnetic_order": "none"}, "notes_on_the_results": {"notes": ["By Löwdin's projections, Al's p orbital along the axis of Vzz holds 0.89 electrons, and the two across it 0.84 each on average. These counts move charge from anions to cations, so they compare only between sites with like neighbours, and to about 0.03 electron. In our tests an imbalance of under 0.2 electron followed the gradient poorly.", "At Y, Hf and N, a coarser mesh of k-points may change the gradient by up to a quarter, or by 0.04 × 10²¹ V/m² where it is small."]}, "run_times": {"this_property": ["r²SCAN single point with electric field gradients, 2 runs (5 atoms): 22 s (1,936 k-points) and 35 s (3,744 k-points) on 4 vCPUs (Intel Xeon).", "r²SCAN single point (5 atoms, 864 k-points): 15 s on 4 vCPUs (Intel Xeon).", "Together these used 4.8 vCPU-minutes."]}}